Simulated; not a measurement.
{"formula": "NiSe2", "space_group": "C2/m", "property": "magnetic ground state among collinear orders", "method": {"name": "r²SCAN", "program": "dft", "known_error": "On metals of V to Ni other than oxides and halides in our tests, it told rightly whether a magnet has a net moment or is an antiferromagnet in 82 of 96, made strong magnets' net moments 14% too large on average, and gave moments to 13 of 22 that have no magnetic order. Its competing phases and elements may have used any of our builds. Put on one zero, their energies agreed within 0.13 meV per atom in nine of ten, but about one magnetic run in fifty ended in another state."}, "notes": ["The moments are spins alone, and a site's is that within a sphere whose radius is about 0.4 of its atom's shortest bond.", "A label such as Ni1 counts that element's sites, in the structure's order.", "Plain r²SCAN's moments in the antiferromagnetic metals that we tested were about right where the measured ones are large, but 1 to 2 μB too high where those are about 2 μB or less. Plain r²SCAN also gives moments, small or large, to many metals that have no magnetic order.", "Without a U, r²SCAN can turn an insulating sulfide or selenide with moments into a metal, as r²SCAN did GaV₄S₈ in our tests, though most such metals had no gap in HSE06 either."], "caution": "Some of these results are doubtful; see the notes after them.", "values": {"magnetic_order": "antiferromagnetic", "kind_of_order_is_decided_in_this_method": true, "net_moment_μB_per_formula_unit": 0.0, "site_moments_μB": {"Ni1": [0.82, -0.82], "Ni2": [0.18, -0.18], "Se1": [0.04, -0.04]}, "list_of_orders": [{"order": "spins opposed in none of the Ni1–Ni1 pairs at 3.59 Å, none of the Ni2–Ni2 pairs at 3.59 Å, all at 3.74 Å, none of the Ni1–Ni2 pairs at 4.17 Å and all of the Ni1–Ni1 pairs at 4.91 Å (0.5 to 0.8 μB on Ni)", "energy_meV_per_magnetic_atom": -5.8}, {"order": "spins opposed in none of the Ni1–Ni1 pairs at 3.59 Å, none of the Ni2–Ni2 pairs at 3.59 Å, none at 3.74 Å, all of the Ni1–Ni2 pairs at 4.17 Å and none of the Ni1–Ni1 pairs at 4.91 Å", "energy_meV_per_magnetic_atom": 0}, {"order": "spins opposed in all of the Ni1–Ni1 pairs at 3.59 Å and none at 4.91 Å (0.8 μB on only 1/3 of the Ni)", "energy_meV_per_magnetic_atom": 2.2}]}, "structure": {"cell": {"a": 18.325, "b": 3.594, "c": 4.94, "beta": 89.23}, "sites": [["Ni", "2a", 0, 0, 0], ["Ni", "4i", 0.3388, 0, 0.4723], ["Se", "4i", 0.1226, 0, 0.8136], ["Se", "4i", 0.2139, 0, 0.2712], ["Se", "4i", 0.4588, 0, 0.6979]], "relaxed_in": "r²SCAN", "starting_structure": "a calculated one from the Open Quantum Materials Database"}, "ground_state": {"method": "r²SCAN", "program": "dft", "energy_above_hull_meV_per_atom": 39}, "notes_on_the_results": {"notes": ["By their coarse meshes of k-points, the list's energies can be several meV off.", "The crystal lies 39 meV per atom above another structure of this formula, a measured one (COD 1537617) in space group Pa-3.", "Spins are opposed in all of the Ni1–Ni1 pairs at 3.59 Å and in none at 4.94 Å. The spins form alternating (110) layers, 3.5 Å apart.", "This is the lowest state found from 14 collinear starts. The list's distances and energies, per magnetic atom, are from rougher runs with fewer k-points, on the structure relaxed from parallel spins. The order that ends lowest has all of Ni1–Ni1 at 3.59 Å, all of Ni2–Ni2 at 3.59 Å, half at 3.74 Å, half of Ni1–Ni2 at 4.17 Å and none of Ni1–Ni1 at 4.91 Å opposed. With the two compared states relaxed and with the full k-points, this state lies 6.9 meV per magnetic atom below the state that parallel spins led to. The order that is lowest in the list ends 1.4 meV per magnetic atom above this one. Some spins of a parallel start turned over by themselves, so there is no relaxed parallel state to compare with. The list leaves out further states, from +6.0 up. The atoms that count as magnetic here are 1/3 of the Ni.", "By our own fit to the orders' energies, the couplings compete. So a non-collinear order, which this search leaves out, may be lower."]}}